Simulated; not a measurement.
{"formula": "Mg2IrZn", "space_group": "Cmcm", "property": "relaxed structure and formation energy", "method": {"name": "r²SCAN", "program": "our DFT code", "known_error": "On alloys and other crystals with few anions or none in our tests, it missed measured formation enthalpies by 0.05 eV per atom and volumes by 1.5% on average. Its competing phases and elements may have used any of our builds. Put on one zero, their energies agreed within 0.13 meV per atom in nine of ten, but about one magnetic run in fifty ended in another state."}, "notes": ["A learned potential took the relaxation's first steps, and DFT finished it. No distortion of lower symmetry was looked for, except any that an order of spins or orbitals brings, so the crystal may be unstable against one.", "The values with spin–orbit coupling rest on a further run, with no atom moved. All the others leave it out. In our tests on six compounds, our DFT code and VASP differed by 0.01 eV per atom on average in the coupling's effect on the formation energy.", "The hull is built from a list of measured and predicted phases of these elements, in the same method. Most of those were relaxed by a learned potential and then loosely by DFT, which in a few left the potential's cell as it was.", "In our tests the cohesive energies of 22 transition metals missed by 0.4 eV per atom on average, and a compound carries its elements' errors in proportion.", "The states at the Fermi level are averaged over about 0.1 eV.", "The formation energy is relative to hcp Mg, fcc Ir and hcp Zn."], "values": {"formation_energy_eV_per_atom": -0.406, "energy_above_hull_meV_per_atom": 0, "cohesive_energy_eV_per_atom": 3.41, "band_gap_eV": 0.0, "states_at_fermi_level_per_eV_per_atom": 0.32, "unenhanced_sommerfeld_coefficient_mJ_per_K2_per_mol_of_atoms": 0.76, "density_g_per_cm3": 7.69, "volume_Å3_per_atom": 16.54, "magnetic_order": "none", "formation_energy_with_spin_orbit_eV_per_atom": -0.395, "band_gap_with_spin_orbit_eV": 0.0, "states_at_fermi_level_with_spin_orbit_per_eV_per_atom": 0.33, "dimensions_of_bonding": 3, "is_polar": false, "nearest_neighbours_Å": {"Zn–Zn": 2.42, "Ir–Zn": 2.49, "Mg–Ir": 2.69}, "neighbours": {"Mg": "4 Ir (1 at 2.69, 1 at 2.80 and 2 at 2.83 Å), 5 Mg (1 at 2.92, 2 at 2.96 and 2 at 3.20 Å) and 4 Zn at 3.02 Å", "Ir": "2 Zn at 2.49 Å and 8 Mg (2 at 2.69, 2 at 2.80 and 4 at 2.83 Å)", "Zn": "2 Zn at 2.42 Å, 2 Ir at 2.49 Å and 8 Mg at 3.02 Å [distorted icosahedron]"}, "shortest_distances_of_other_pairs_Å": {"Ir–Ir": 3.44}, "lowest_mixture_of_other_formulas": [{"formula": "Mg2IrZn3", "space_group": "R-3m", "share_of_atoms": 0.5, "formation_energy_eV_per_atom": -0.386, "structure_is_from": "Alexandria"}, {"formula": "Mg3Ir", "space_group": "P6_3cm", "share_of_atoms": 0.333, "formation_energy_eV_per_atom": -0.35, "structure_is_from": "the Materials Project"}, {"formula": "MgIr", "space_group": "Cmce", "share_of_atoms": 0.167, "formation_energy_eV_per_atom": -0.401, "structure_is_from": "the Materials Project"}], "energy_above_that_mixture_meV_per_atom": -29}, "structure": {"cell": {"a": 8.045, "b": 6.786, "c": 4.847}, "sites": [["Mg", "8g", 0.1816, 0.3462, 0.25], ["Ir", "4c", 0, 0.6794, 0.25], ["Zn", "4a", 0, 0, 0]], "relaxed_in": "r²SCAN", "before_relaxation": {"source": "a guess, made by putting other elements into another crystal's structure, and relaxing or resizing it with learned potentials", "space_group": "Cmcm", "cell": {"a": 7.967, "b": 6.768, "c": 4.868}, "sites": [["Mg", "8g", 0.1826, 0.3454, 0.25], ["Ir", "4c", 0, 0.6767, 0.25], ["Zn", "4a", 0, 0, 0]]}}, "notes_on_the_results": {"notes": ["Learned potentials relaxed some other structures of this formula and put them higher, and DFT didn't calculate them. The nearest is in space group Fm-3m, and is estimated to lie about 100 meV per atom higher.", "The relaxed crystal is itself among the listed phases, one built by analogy with a form of Mg₂RhZn.", "No lower state came from starting with parallel spins."]}, "run_times": {"relaxation_and_ground_state": ["The learned potential PET-MAD, first guess at the structure, which DFT may not use (8 atoms): 12 s on 4 vCPUs (AMD EPYC).", "Our DFT code, r²SCAN single point, 5 runs (8 atoms): from 7 s (240 k-points, light settings) to 16 s (600 k-points) on 4 vCPUs (AMD EPYC), summing to 57 s.", "Our DFT code, r²SCAN relaxation (8 atoms, 288 k-points, 6 steps): 10 s on 16 vCPUs (AMD EPYC).", "Our DFT code, r²SCAN single point with band energies (8 atoms, 336 k-points, bands at 275 k-points): 9 s on 16 vCPUs (AMD EPYC).", "Our DFT code, r²SCAN single point with density of states (8 atoms, 216 k-points, 1,728-point k-mesh for the density of states): 8 s on 16 vCPUs (AMD EPYC).", "Our DFT code, r²SCAN+SOC single point with density of states (8 atoms, 216 k-points, 1,728-point k-mesh for the density of states): 28 s on 16 vCPUs (AMD EPYC).", "Together these used 19 vCPU-minutes."]}}